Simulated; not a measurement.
{"formula": "K2HgO2", "space_group": "I4/mmm", "property": "Seebeck coefficient against doping and temperature", "of": {"carriers": "holes"}, "method": {"name": "Boltzmann equation at a constant relaxation time, on r²SCAN's bands with spin–orbit coupling", "program": "The DFT code and BoltzTraP2 26.3.1", "known_error": "In our only tests with gaps over 1 eV in r²SCAN, on three oxides and TiCoSb, whose gaps reach 2.2 eV, it fell short of all 14 measured coefficients, typically by a third."}, "notes": ["BoltzTraP2 interpolated the bands from 184 k-points that symmetry leaves distinct, and misses further points near the edges by about 1 meV.", "Each mass is that of one parabolic band with as many holes and the same conductivity or Seebeck coefficient.", "While one sign of carrier conducts, the coefficient depends on how the relaxation time changes with energy, and not on its length. The second set of values has scattering in proportion to the density of states, which in doped crystals missed measurements by more, nearly always falling short, and sometimes had the wrong sign.", "Doping only moves the Fermi level in the static crystal's bands, which is crude at 10²¹ per cm³. Phonon drag and polarons are left out, and whether the crystal can be so doped or so heated isn't calculated.", "The remaining notes are on the crystal's structure and ground state.", "The gap in r²SCAN is typically 20 to 30% too narrow, by our tests."], "caution": "Some of these results are doubtful; see the notes after them.", "values": {"net_doping_per_cm3": [1e+18, 1e+19, 1e+20, 1e+21], "seebeck_coefficient_microvolt_per_K": {"300 K": [670, 472, 277, 109], "600 K": [772, 574, 377, 193], "900 K": [829, 631, 433, 241]}, "seebeck_coefficient_with_scattering_by_density_of_states_microvolt_per_K": {"300 K": [618, 420, 226, 56], "600 K": [709, 511, 314, 128], "900 K": [774, 575, 378, 188]}, "seebeck_coefficient_by_axis_microvolt_per_K": {"a": {"300 K": [672, 474, 278, 109], "600 K": [773, 575, 378, 194], "900 K": [830, 632, 434, 241]}, "c": {"300 K": [613, 415, 219, 54], "600 K": [711, 513, 316, 137], "900 K": [783, 585, 388, 202]}}, "conductivity_over_relaxation_time_1e18_per_ohm_m_s": {"300 K": [0.0066, 0.066, 0.64, 5.0], "600 K": [0.0045, 0.045, 0.44, 3.9], "900 K": [0.0033, 0.033, 0.33, 3.1]}, "conductivity_over_relaxation_time_by_axis_1e18_per_ohm_m_s": {"a": {"300 K": [0.0097, 0.096, 0.94, 7.4], "600 K": [0.0067, 0.067, 0.66, 5.8], "900 K": [0.0049, 0.049, 0.49, 4.5]}, "c": {"300 K": [0.00045, 0.0044, 0.04, 0.19], "600 K": [0.00019, 0.0019, 0.018, 0.13], "900 K": [0.00011, 0.0011, 0.01, 0.087]}}, "fermi_level_below_the_valence_band_top_eV": {"300 K": [-0.14, -0.08, -0.02, 0.06], "600 K": [-0.35, -0.23, -0.11, 0.02], "900 K": [-0.58, -0.41, -0.23, -0.04]}, "conductivity_mass_in_electron_masses": {"300 K": [4.3, 4.3, 4.4, 5.6], "600 K": [6.2, 6.3, 6.3, 7.2], "900 K": [8.5, 8.5, 8.6, 9.2]}, "seebeck_mass_in_electron_masses": {"300 K": [3.9, 3.9, 3.9, 4.0], "600 K": [4.3, 4.3, 4.4, 4.5], "900 K": [4.5, 4.5, 4.5, 4.5]}, "highest_power_factor_over_relaxation_time_1e10_W_per_m_K2_s": {"300 K": 6.5, "600 K": 15, "900 K": 18}, "doping_at_that_power_factor_per_cm3": {"300 K": 4e+20, "600 K": 1e+21, "900 K": 1e+21}, "seebeck_coefficient_at_that_power_factor_microvolt_per_K": {"300 K": 164, "600 K": 193, "900 K": 241}, "gap_of_these_bands_eV": 2.4}, "structure": {"cell": {"a": 3.899, "c": 13.957}, "sites": [["K", "4e", 0, 0, 0.3301], ["Hg", "2a", 0, 0, 0], ["O", "4e", 0, 0, 0.141]], "relaxed_in": "r²SCAN", "starting_structure": "a measured one from the Crystallography Open Database"}, "ground_state": {"method": "r²SCAN", "program": "dft", "energy_above_hull_meV_per_atom": 0, "magnetic_order": "none"}, "notes_on_the_results": {"notes": ["The bands have a gap of 2.40 eV, against a gap of 2.49 eV without spin–orbit coupling.", "Within 0.3 eV of their top, the valence bands have maxima at Γ (one valley), at Γ (one valley, 0.12 eV lower) and at the zone-boundary point k = (0.5, 0.5, 0) (one valley, 0.24 eV lower). Here k is in the reciprocal axes of the conventional cell. Valleys with a barrier of under 15 meV between them count as one.", "The values without an axis are for grains of all orientations side by side. It can conduct under 5% as well along c as it does at best, so the coefficient there is of little use.", "The highest power factor is sought among the dopings of 10¹⁷ to 10²¹ per cm³ that give the coefficient the carriers' own sign, and leave the Fermi level within 0.5 eV of the gap. At 600 and 900 K it is still rising at one of those limits."]}, "run_times": {"this_property": ["r²SCAN+SOC single point with band energies, 2 runs (5 atoms, 100 k-points): 12 s (bands at 55 k-points) and 13 s (bands at 48 k-points) on 4 vCPUs (AMD EPYC).", "r²SCAN+SOC single point with band energies (5 atoms, 100 k-points, bands at 121 k-points): 10 s on 16 vCPUs (AMD EPYC).", "BoltzTraP2, band interpolation and Boltzmann transport (5 atoms, 5 bands, 184 irreducible k-points): 5 s on 4 vCPUs (Intel Xeon).", "BoltzTraP2, band interpolation and search for valleys (5 atoms, 5 bands, 184 irreducible k-points): 3 s on 4 vCPUs (Intel Xeon).", "Together these used 4.9 vCPU-minutes."]}}